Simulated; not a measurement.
{"formula": "PtS", "space_group": "P4_2/mmc", "property": "point defect", "of": {"defect": "O on S's site"}, "method": {"name": "HSE06 supercell at one k-point, with the atoms held where r²SCAN left them after a search in PBEsol, and corrected for its size", "program": "VASP 6.6.1, with our DFT code for the band gap and the permittivities, and pydefect 0.10.1 for the correction", "known_error": "This sort of defect wasn't checked systematically, but donors' levels deeper than 0.1 eV were 0.3 eV from measured ones on average, and anion vacancies' 0.5 eV."}, "notes": ["Charges from +2 to −2 were calculated, in a supercell of 48 atoms whose images lie 9.9 Å apart. There, at one k-point, VASP relaxed twelve defect structures with PBEsol, and then, with r²SCAN, the best at each charge that the defect held. A relaxation stops, often at its first step in the second functional, once it is predicted to gain under 4 meV more in the first or 8 meV in the second, and that gain is counted. One that runs out of steps may have up to 50 meV left. The size correction (after Kumagai and Oba) uses a static permittivity of 12.3 to 16.5 by axis.", "An electron that might trap itself beside it wasn't sought. Only the nearest neighbours are listed, so longer bonds may be left out."], "caution": "The crystal's structure or ground state is in some doubt; see the notes after the results.", "values": {"host_band_gap_eV": 1.66, "stable_charges": [0], "transition_levels": []}, "structure": {"cell": {"a": 3.495, "c": 6.112}, "sites": [["Pt", "2c", 0, 0.5, 0], ["S", "2e", 0, 0, 0.25]], "relaxed_in": "r²SCAN", "starting_structure": "a measured one from the Crystallography Open Database"}, "ground_state": {"method": "r²SCAN", "program": "our DFT code", "energy_above_hull_meV_per_atom": 0, "magnetic_order": "none"}, "notes_on_the_results": {"notes": ["VASP then ran HSE06 on one of the defect's structures and on the perfect cell, with the atoms held. Those are the states that were stable in r²SCAN or might become so, and the hybrid hasn't tested any other charge. The valence-band top is the perfect cell's highest level, moved by r²SCAN's step from its k-point to the true top, and the gap of 1.7 eV is HSE06's by our DFT code. These values leave out spin–orbit coupling, which narrows the ground state's gap by 0.09 eV.", "The defect is neutral at every Fermi level, with no level found in the gap. No positive state was found to be stable in the gap. No negative state was found to be stable in the gap.", "Counting from the valence-band top, the study from r²SCAN's energies, in the same gap, has no level in the gap.", "At a charge of 0, it has 4 Pt at 2.23 Å, where S had 4 Pt at 2.32 Å.", "The remaining notes are on the crystal's structure and ground state.", "Learned potentials relaxed some other structures of this formula and put them higher, and DFT didn't calculate them, so one may still be lower.", "At its size, the gap in r²SCAN is typically 20 to 40% too narrow, by our tests, and can be under half the real one."]}, "run_times": {"this_property": ["Our DFT code, r²SCAN single point (4 atoms, 128 k-points): 1 s on 4 vCPUs (AMD EPYC).", "Our DFT code, HSE06 single point with band energies (4 atoms, 216 k-points, bands at 2 k-points): 30 s on 16 vCPUs (AMD EPYC).", "Our DFT code, r²SCAN single point with band energies (4 atoms, 405 k-points, bands at 4 k-points): 3 s on 4 vCPUs (AMD EPYC).", "Our DFT code, r²SCAN DFPT Γ-point phonons, permittivity and Born charges with their ground state (4 atoms, 486 k-points, 800-point k-mesh for the field's response in a reduced basis): 63 s on 16 vCPUs (AMD EPYC).", "pydefect, finite-size charge corrections, 11 runs: 2 s each on 4 vCPUs (Intel Xeon), summing to 22 s.", "Its runs, timed or not, include those on the perfect crystal, and the semilocal search for the defect's structures."]}}